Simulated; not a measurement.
{"formula": "SrGaH5", "space_group": "Pnma", "property": "surface energy and band edges", "of": {"face": "(1 0 0)", "termination": "3 H, with Ga at 0.49 Å, 2 H at 1.71 Å, Sr at 1.84 Å, Sr at 1.95 Å, 2 H at 2.08 Å, Ga at 3.30 Å, H at 3.74 Å, 2 H at 3.82 Å and 3 H at 4.26 Å beneath it as cut"}, "method": {"name": "r²SCAN on a slab, with HSE06 for the band edges that are marked so", "program": "dft", "known_error": "In our tests on ten faces, ionisation energies were on average 0.4 eV off in HSE06 and 0.8 in r²SCAN, and up to 1.1 and 1.7 too low (MgO), and seven faces' affinities 0.3 and 0.4 eV off on average, and up to 0.9 and 1.2; the surface energy is untested."}, "notes": ["The band edges are the crystal's own, and leave out the face's states in the gap.", "The cut breaks 14.5 Sr–H (2.53 to 2.61 Å) bonds per nm², for the two new faces together.", "The slab is bare and stoichiometric. A learned potential (PET-OMat) chose its cut and starting positions, from which r²SCAN relaxed it, with its middle held. A reconstruction may have been missed.", "The remaining notes are on the crystal's structure and ground state.", "The gap in r²SCAN is typically 20 to 30% too narrow, by our tests."], "values": {"surface_energy_J_per_m2": 0.24, "ionisation_energy_eV": 6.1, "electron_affinity_eV": 2.19, "ionisation_energy_hse06_eV": 6.54, "electron_affinity_hse06_eV": 1.94, "gap_at_face_eV": 3.81, "filled_surface_states_above_valence_top_eV": 0.11, "tensile_surface_stress_averaged_over_directions_N_per_m": 0.4, "outer_atoms_move_out_from_slab_middle_A": {"H": {"least": -0.12, "greatest": 0.01}}}, "structure": {"cell": {"a": 8.53, "b": 4.708, "c": 8.775}, "sites": [["Sr", "4c", 0.0065, 0.25, 0.1839], ["Ga", "4c", 0.1647, 0.25, 0.5835], ["H", "4c", 0.023, 0.25, 0.9118], ["H", "4c", 0.2159, 0.25, 0.41], ["H", "4c", 0.479, 0.25, 0.9028], ["H", "8d", 0.2253, 0.5235, 0.6691]], "relaxed_in": "r²SCAN", "starting_structure": "a calculated one from the Materials Project", "slab": {"atoms": 84, "thickness_A": 25.6, "surface_cell": {"a": 4.71, "b": 8.78, "gamma": 90.0}}}, "ground_state": {"method": "r²SCAN", "program": "dft", "energy_above_hull_meV_per_atom": 24, "magnetic_order": "none"}, "run_times": {"this_property": ["The learned potential PET-OMat, first guess at the structure, which DFT may not use (28 atoms): 12 s on 4 vCPUs (Intel Xeon).", "The learned potential PET-OMat, screening and relaxations of candidate slabs, 4 runs: from 3.5 min (at most 128 atoms, 1 face) to 18 min (at most 128 atoms, 13 faces) on 16 vCPUs, summing to 29 min.", "r²SCAN relaxation in a fixed cell, 6 runs (8 k-points, cell with vacuum): from 21 s (56 atoms, 5 steps) to 32 s (84 atoms, 3 steps) on 16 vCPUs (AMD EPYC), summing to 2.6 min.", "r²SCAN relaxation in a fixed cell (84 atoms, 8 k-points, cell with vacuum, 5 steps): 5 s on one H100 GPU.", "r²SCAN relaxation in a fixed cell (56 atoms, 8 k-points, cell with vacuum, 4 steps): 49 s on 4 vCPUs (AMD EPYC 9R45).", "r²SCAN single point, 9 runs (cell with vacuum): from 9 s (56 atoms, 10 k-points) to 23 s (84 atoms, 10 k-points) on 16 vCPUs (AMD EPYC), summing to 2.4 min.", "r²SCAN single point, 6 runs: from 8 s (28 atoms, 45 k-points) to 36 s (56 atoms, 6 k-points, cell with vacuum) on 4 vCPUs, summing to 1.8 min.", "r²SCAN single point with band energies, 4 runs (84 atoms, cell with vacuum): from 40 s to 59 s (both of those: 15 k-points, bands at 22 k-points) on 16 vCPUs, summing to 3.4 min.", "r²SCAN single point with band energies, 2 runs (28 atoms, bands at 1 k-point): 6 s (16 k-points) and 7 s (45 k-points) on 4 vCPUs.", "HSE06 single point with band energies (28 atoms, 16 k-points, bands at 2 k-points): 23 s on 16 vCPUs (AMD EPYC).", "HSE06 single point, 4 runs (56 atoms, cell with vacuum): from 25 s (3 k-points) to 1.9 min (6 k-points) on 16 vCPUs, summing to 3.4 min.", "Together these used 11 vCPU-hours and 5 s of an H100.", "These runs were for 4 cuts of its faces together."]}}